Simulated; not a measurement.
{"formula": "Ag3SbS4", "space_group": "Pmn2_1", "property": "dielectric response", "method": {"name": "r²SCAN perturbation theory, at 0 K", "program": "dft", "known_error": "In our tests against measurements, in r²SCAN, electronic permittivities over 5, in transition metals' compounds, were typically 16% too high (12 crystals), and static ones under 20 in those compounds were 13% off (10, mostly measured at room temperature)."}, "notes": ["In our tests on crystals that have gaps under 1.5 eV and no Pb or Bi, the electronic permittivity was up to 40% off.", "The indices and the reflectance, at normal incidence, hold well below the gap and above the vibrations, and the polarisability is by Clausius and Mossotti's relation. A single permittivity is a mean over directions, and the single index and the reflectance follow from the mean electronic permittivity. The principal indices are listed lowest first, and the birefringence is their spread.", "Tensors have x along a and y in the plane of a and b, and a Born tensor is that of the atom at its site's listed position, with a row for each direction of the field. An element's sites are numbered in the structure's order.", "The listed frequencies are harmonic, at Γ and transverse, with each degenerate set given once. Stability away from Γ wasn't calculated.", "The static permittivity is for a cell that keeps its shape, so it leaves out any part from a piezoelectric strain.", "The values leave out spin–orbit coupling.", "The remaining notes are on the crystal's structure and ground state.", "r²SCAN puts Cu's and Ag's filled d levels too high, so such a compound's gap is typically 0.6 to 1.1 eV too narrow, and can close."], "caution": "Some of these results are doubtful; see the notes after them.", "values": {"static_permittivity": 10.5, "electronic_permittivity": 7.95, "ionic_permittivity": 2.54, "refractive_index": 2.82, "principal_refractive_indices": [2.803, 2.804, 2.85], "birefringence": 0.047, "reflectance_below_the_gap": 0.227, "electronic_polarisability_Å3_per_formula_unit": 32.3, "static_permittivity_tensor": [[10.7, 0, 0], [0, 10.2, 0], [0, 0, 10.6]], "electronic_permittivity_tensor": [[7.85, 0, 0], [0, 7.86, 0], [0, 0, 8.12]], "born_charges_e": [{"site": "Ag1", "mean": 1.14, "tensor": [[1.32, 0, 0], [0, 0.93, -0.03], [0, 0.12, 1.16]]}, {"site": "Ag2", "mean": 1.13, "tensor": [[1.01, 0.09, 0.09], [-0.04, 1.24, 0.01], [-0.1, 0.09, 1.16]]}, {"site": "Sb", "mean": 3.07, "tensor": [[3.18, 0, 0], [0, 2.74, 0.14], [0, 0.01, 3.29]]}, {"site": "S1", "mean": -1.55, "tensor": [[-0.95, 0, 0], [0, -2.33, -0.52], [0, -0.49, -1.37]]}, {"site": "S2", "mean": -1.55, "tensor": [[-0.99, 0, 0], [0, -1.08, -0.03], [0, 0.01, -2.59]]}, {"site": "S3", "mean": -1.68, "tensor": [[-2.28, 0.64, -0.41], [0.5, -1.37, 0.18], [-0.4, 0.16, -1.4]]}], "infrared_active_frequencies_cm-1": [26, 29, 34, 38, 43, 53, 57, 58, 60, 62, 81, 99, 99, 107, 118, 120, 187, 192, 197, 204, 207, 209, 215, 220, 222, 232, 238, 241, 327, 329, 335, 344, 349, 349, 353], "permittivity_that_each_adds": [0.01, 0.0, 0.0, 0.0, 0.02, 0.0, 0.0, 0.08, 0.08, 0.0, 0.04, 0.26, 0.29, 0.09, 0.02, 0.0, 0.01, 0.18, 0.14, 0.1, 0.33, 0.1, 0.0, 0.0, 0.02, 0.03, 0.01, 0.01, 0.0, 0.0, 0.28, 0.01, 0.21, 0.18, 0.02], "other_optical_frequencies_cm-1": [25, 29, 42, 58, 99, 177, 193, 225, 239, 342], "highest_polar_longitudinal_frequency_cm-1": 364}, "structure": {"cell": {"a": 8.063, "b": 7.106, "c": 6.762}, "sites": [["Ag", "2a", 0, 0.1532, 0], ["Ag", "4b", 0.2424, 0.3209, 0.4792], ["Sb", "2a", 0, 0.8233, 0.4928], ["S", "2a", 0, 0.1339, 0.6206], ["S", "2a", 0, 0.8206, 0.1428], ["S", "4b", 0.2404, 0.6618, 0.6065]], "relaxed_in": "r²SCAN", "starting_structure": "a calculated one from the Open Quantum Materials Database"}, "ground_state": {"method": "r²SCAN", "program": "dft", "energy_above_hull_meV_per_atom": 9, "magnetic_order": "none"}, "notes_on_the_results": {"notes": ["The k-mesh may be coarse for the vibrations. It wasn't refined further, since a small error in their forces would change the static permittivity by under 4%.", "The least direct gap is only 0.52 eV in r²SCAN, whose gaps are usually too narrow, so the electronic permittivity and the figures that grow with it may be too large. In our tests r²SCAN's ε∞ was 7% above measurement in GaAs, but 29% in Cu₂O, whose band edge has d states.", "Of the 2.54 that the ions add to the mean permittivity, 0.33 comes from the vibration at 207 cm⁻¹ (kinetic energy 84% S), 0.29 from that at 99 cm⁻¹ (45% Ag, 38% Sb and 17% S) and 0.28 from that at 335 cm⁻¹ (77% S and 23% Sb). The lowest vibration that adds 0.1 or more is at 99 cm⁻¹ (62% Ag, 26% Sb and 12% S), and adds 0.26. The polar vibrations' mean frequency, weighted by what each adds and taken over inverse squares, is 130 cm⁻¹. That leaves out those under 58 cm⁻¹, which together add only 0.04.", "The lowest optical vibration's kinetic energy is 85% Ag and 13% S, and the highest one's 76% S and 24% Sb."]}, "run_times": {"this_property": ["r²SCAN DFPT Γ-point phonons, permittivity and Born charges with their ground state (16 atoms, 96 k-points, further k-points of its own for the field's response): 21 min on 4 vCPUs (Intel Xeon Platinum 8375C)."]}}